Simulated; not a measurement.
{"formula": "CuSb2", "space_group": "Pnnm", "property": "Mössbauer parameters", "of": {"nucleus": "121Sb"}, "method": {"name": "r²SCAN", "program": "dft", "known_error": "In our tests its isomer shifts missed 16 measured ones by 0.5 mm/s on average, and its quadrupole couplings missed 83 measured ones of various elements, three of them Sb's, by 10% in the median."}, "notes": ["The parameters are for atoms at rest. Velocities are for the γ ray of 37.13 keV. The coupling is eQVzz, for the ground level's tabulated quadrupole moment Q of −543 mb (Stone, IAEA, INDC(NDS)-0833, 2021).", "The isomer shift is against InSb, from the density at the nucleus by a straight line that is fitted to the measured shifts of 16 sites. In our tests that line put InSb itself at +0.47 mm/s, and not at zero. How well it ranks similar crystals hasn't been tested.", "Spin–orbit coupling is left out, which can move the gradients at and beside Sb. In our tests it moved some heavy elements' by next to nothing, and Bi's in Bi₂Se₃ by over half."], "structure": {"cell": {"a": 5.275, "b": 6.493, "c": 4.047}, "sites": [["Cu", "2a", 0, 0, 0], ["Sb", "4g", 0.2189, 0.3631, 0]], "relaxed_in": "r²SCAN", "starting_structure": "a calculated one from the Alexandria database"}, "values": {"sites": {"Sb": {"isomer_shift_mm_per_s": -2.13, "quadrupole_coupling_mm_per_s": -3.24, "Vzz_1e21_V_per_m2": 7.39, "asymmetry": 0.59, "Vzz_axis": "at 77° to its shortest bond (to Cu)"}}}, "ground_state": {"method": "r²SCAN", "program": "dft", "energy_above_hull_meV_per_atom": 88, "magnetic_order": "none"}, "notes_on_the_results": {"notes": ["By Löwdin's projections, Sb's valence shell holds 1.82 s and 3.37 p electrons, of which the p orbital along the axis of Vzz holds 1.03 electrons, and the two across it 1.17 each on average. These counts move charge from anions to cations, so they compare only between sites with like neighbours, and to about 0.03 electron. In our tests an imbalance of under 0.2 electron followed the gradient poorly. In a few test crystals an s electron was worth about −19 mm/s of shift, and a p electron +1."]}, "run_times": {"this_property": ["r²SCAN single point with electric field gradients (6 atoms, 2,772 k-points): 17 s on 16 vCPUs (AMD EPYC).", "r²SCAN single point with electric field gradients (6 atoms, 1,344 k-points): 62 s on 4 vCPUs (Intel Xeon).", "r²SCAN single point (6 atoms, 630 k-points): 45 s on 4 vCPUs (Intel Xeon).", "Together these used 12 vCPU-minutes."]}}